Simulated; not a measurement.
{"formula": "BaAuSF", "space_group": "Cmme", "property": "point defect", "of": {"defect": "Eu on Ba's site"}, "method": {"name": "DD-RSH-CAM supercell at one k-point, with the atoms held where r²SCAN left them after a search in PBEsol, and corrected for its size", "program": "VASP 6.6.1, with our DFT code for the band gap and the permittivities, and pydefect 0.10.1 for the correction", "known_error": "Levels of a 4f shell weren't checked against measurement, but in r²SCAN Eu's lay 1.1 and 2.9 eV nearer the valence band, in two crystals, than an empirical model of spectra puts them."}, "notes": ["Charges from +1 to −1 were calculated, in a supercell of 48 atoms whose images lie 9.9 Å apart. There, at one mean-value k-point, away from Γ, VASP relaxed ten defect structures with PBEsol, and then, with r²SCAN, the best at each charge that the defect held. A relaxation stops, often at its first step in the second functional, once it is predicted to gain under 4 meV more in the first or 8 meV in the second, and that gain is counted. One that runs out of steps may have up to 50 meV left. The size correction (after Kumagai and Oba) uses a static permittivity of 10.0 to 11.9 by axis.", "Where Eu has a partly filled d or f shell, its levels are less sure, since its structures and spins come from semilocal functionals, and a hybrid too can misplace such a shell. Spin–orbit coupling is left out, though it is strong in the f shell of Eu.", "Each charge's spin was set by Hund's rule. Only the nearest neighbours are listed, so longer bonds may be left out.", "The remaining notes are on the crystal's structure and ground state.", "In our tests on compounds of Rh, Ir, Pd, Pt or Au with oxygen or a halogen, the gap in r²SCAN was typically 30 to 50% narrower than HSE06's, which may itself be too wide.", "With spin–orbit coupling a gap in r²SCAN is usually too narrow, so it needn't be nearer the real one than the gap without."], "caution": "Some of these results are doubtful; see the notes after them.", "structure": {"cell": {"a": 6.247, "b": 6.217, "c": 9.185}, "sites": [["Ba", "4g", 0, 0.25, 0.3389], ["Au", "4e", 0.25, 0.25, 0], ["S", "4g", 0, 0.25, 0.8078], ["F", "4b", 0.25, 0, 0.5]], "relaxed_in": "r²SCAN", "starting_structure": "a guess, made by putting other elements into another crystal's structure, and relaxing or resizing it with learned potentials"}, "values": {"host_band_gap_eV": 3.14, "stable_charges": [1, 0], "transition_levels": [{"charges": "+1/0", "above_valence_band_eV": 0.59, "below_conduction_band_eV": 2.56}]}, "ground_state": {"method": "r²SCAN", "program": "our DFT code", "energy_above_hull_meV_per_atom": 0, "magnetic_order": "none"}, "notes_on_the_results": {"notes": ["VASP then ran DD-RSH-CAM on three of the defect's structures and on the perfect cell, with the atoms held. Those are the states that were stable in r²SCAN or might become so, with any other spin that lay lowest in PBEsol but that neither of the two could hold, and the hybrid hasn't tested any other charge. The valence-band top is the perfect cell's highest level, moved by r²SCAN's step from its k-point to the true top, and the gap of 3.1 eV is DD-RSH-CAM's by our DFT code. These values leave out spin–orbit coupling, which narrows the ground state's gap by 0.19 eV. DD-RSH-CAM's share of exact exchange falls from 100% at short range to 20% at long range, which is the inverse of the crystal's electronic permittivity, and is half way between at 0.4 Å. Where a band edge is made of d levels whose shell isn't full, DD-RSH-CAM's gap can be far too wide: by 1 to 3 eV in the monoxides from MnO to NiO (Liu et al., 2020, J. Phys.: Condens. Matter 32, 015502). In our tests it is 0.7 eV too wide in TiO₂, whose shell is empty, and in LiCoO₂, whose cobalt has no moment, it is 6.5 eV where HSE06 gives 4.2.", "As the Fermi level rises through the gap, the defect's charge goes from +1 to 0. (+1/0) lies 0.59 eV above the valence-band top and 2.56 eV below the conduction-band bottom. No negative state was found to be stable in the gap (though the crossing (0/−1) lies only 0.31 eV inside the conduction band).", "Counting from the valence-band top, the study from r²SCAN's energies, in HSE06's gap of 2.4 eV, has no level in the gap.", "At a charge of +1, with six unpaired electrons and 99% of the atoms' spin on one Eu, it has 4 F at 2.40 Å and 4 S at 3.29 to 3.38 Å, where Ba had 4 F at 2.65 Å and 4 S at 3.39 Å. At a charge of 0, with seven unpaired electrons and 100% of the atoms' spin on one Eu, it has 4 F at 2.47 Å and 4 S at 3.30 to 3.39 Å, where Ba had 4 F at 2.65 Å and 4 S at 3.39 Å.", "At a charge of +1, DD-RSH-CAM leaves a force of 0.8 eV/Å, net of any in the perfect cell, on an atom, so that state might gain up to some tenths of an eV by relaxing."]}, "run_times": {"this_property": ["Our DFT code, r²SCAN DFPT permittivity and Born charges with their ground state (8 atoms, 72 k-points, further k-points of its own for the field's response): 32 s on 16 vCPUs (AMD EPYC).", "Our DFT code, RPA@r²SCAN dielectric matrix at one q-point with its ground state (8 atoms, 4 k-points, 744 empty bands, 150 eV screening cutoff): 20 s on 16 vCPUs (Intel Xeon).", "Our DFT code, DD-RSH-CAM single point (8 atoms, 75 k-points): 46 s on 16 vCPUs (Intel Xeon).", "Our DFT code, DD-RSH-CAM's screened stand-in single point with band energies (8 atoms, 75 k-points, bands at 2 k-points): 49 s on 16 vCPUs (Intel Xeon).", "Our DFT code, HSE06 single point with band energies (8 atoms, 75 k-points, bands at 2 k-points): 29 s on 16 vCPUs (AMD EPYC).", "Our DFT code, r²SCAN single point with band energies (8 atoms, 128 k-points, bands at 4 k-points): 15 s on 4 vCPUs (Intel Xeon).", "Our DFT code, r²SCAN DFPT Γ-point phonons, permittivity and Born charges with their ground state (8 atoms, 72 k-points, further k-points of its own for the field's response): 55 s on 16 vCPUs (AMD EPYC).", "pydefect, finite-size charge corrections, 12 runs: 2 to 3 s each on 4 vCPUs, summing to 25 s.", "Its runs, timed or not, include those on the perfect crystal, and the semilocal search for the defect's structures."]}}